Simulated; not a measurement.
{"formula": "Y2RuAuGa4", "space_group": "Amm2", "property": "Bader charges", "method": {"name": "r²SCAN, with Bader's analysis of the density", "program": "our DFT code", "known_error": "In our tests on over 100 crystals, our DFT code's and VASP's mean charges of an element differed by 0.01 e in the median, and by about 0.3 e at most, in perchlorates, where our DFT code's match a calculation with all the electrons."}, "notes": ["A Bader charge is not an oxidation state: in a salt it's usually smaller, and in an alloy it also counts how the atoms share the space.", "Our own script averages the atoms' charges, and gives any maximum of the density on a bond between two like atoms of a non-metal or metalloid to those atoms.", "Electrons between the atoms, as in an electride, count as an atom's unless the density has a maximum there.", "The values leave out spin–orbit coupling."], "structure": {"cell": {"a": 6.734, "b": 4.332, "c": 10.24}, "sites": [["Y", "2a", 0, 0, 0], ["Y", "2b", 0.5, 0, 0.1647], ["Ru", "2a", 0, 0, 0.2857], ["Au", "2b", 0.5, 0, 0.8746], ["Ga", "4c", 0.1905, 0, 0.7106], ["Ga", "4c", 0.2985, 0, 0.4473]], "relaxed_in": "r²SCAN", "starting_structure": "a calculated one from the Open Quantum Materials Database"}, "values": {"mean_charges_e": {"Y": 1.69, "Ru": -1.19, "Au": -1.44, "Ga": -0.19}, "mean_basin_volumes_Å3": {"Y": 15.4, "Ru": 22.3, "Au": 24.5, "Ga": 17.9}}, "ground_state": {"method": "r²SCAN", "program": "our DFT code", "energy_above_hull_meV_per_atom": 79, "magnetic_order": "none"}, "run_times": {"this_property": ["Our DFT code, r²SCAN single point with Bader charges (8 atoms, 576 k-points): 32 s on 4 vCPUs (AMD EPYC)."]}}